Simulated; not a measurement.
{"what": "The least recoil energy that knocks S off a surface, as in sputtering and in the ion step of plasma atomic layer etching", "surface": "bare Mo(110), then modified (added S: 9 in the cell, or 10.7 per nm²)", "kick": "It's given to the S atom, along the outward normal.", "series": "Other records change the material, its ending, the modifier, its coverage, the kicked atoms or the angle.", "method": "Born–Oppenheimer molecular dynamics in plane-wave PAW DFT, with r²SCAN in VASP, a cutoff of 400 eV and no dipole correction. It has a shifted 2×2 mesh, Gaussian smearing of 0.2 eV, whose free energy it follows, and the PAW files Mo and S.", "search": "The kicked atoms are given one common velocity, and the rest start still, at 0 K. Velocity Verlet moves them on VASP's forces, with no thermostat and a time step that keeps each move under about 0.1 Å. As bonds stretch, the electrons are solved again from spin-polarised starts, and a lower state is taken. A trial near the threshold then goes back to about where that state became the lower. The energy that it still gains is added to the outward motion of the kicked atoms and their ligands. A trial ends once the leading atom has turned back, or has come clear, with whatever it carries, by 2.5 Å more than the covalent radii's sum and at least 4 Å, or by 0.8 Å less once it's over the whole slab and pulled by under 0.2 eV/Å. One that does neither in 1.6 ps or 700 steps, or that nears the slab's next image, counts as not leaving. One that is clear counts as leaving if it has energy to spare. That is its kinetic energy along the normal, less the binding that remains and the numerical drift of the total energy, of which a hot molecule, or one with atoms that weren't kicked, is charged only its rise's share. The binding comes from the slab and the fragment calculated apart, each neutral and as it stands. Kicks are tried until one that takes it off and one that doesn't lie within 6%. That assumes that a stronger kick never does less, which can fail where the atom runs into others or can take them with it. Where that seemed likely, a weaker kick was tried too.", "limits": "This is one site and one direction, and counts only the first flight. What leaves is taken to be neutral, and the electrons stay in their lowest state that was found. Their total spin is free to change, which a real flight may be too quick for, and would then cost more. There are no vibrations, which would spread the threshold, and no spin–orbit coupling, which would lower it for a heavy open-shell atom. It isn't the ion energy at which sputtering begins, since an ion passes on only part of its energy, and that has to be turned outwards.", "check_against_measurements": "Three thresholds in r²SCAN were checked against electron-beam damage. A threshold's largest part is the energy to free an atom, which was checked by 24 elements' cohesive energies, without zero-point or spin–orbit terms. In r²SCAN those are a mean of 0.36 eV (6%) off, and the differences between elements 0.51 eV (25%), of which 94% have the right sign. The three thresholds meet the marks that were set beforehand, but those differences miss theirs, of 20%, so a comparison between elemental solids is rough. Its bonds to other elements weren't checked.", "slab": "Mo₆₀S₉, over 84 Å². The slab was cut from the bulk crystal, with 5 atomic layers. The lowest 2 are held at the bulk's places. The modified layer is the lowest, in r²SCAN+rVV10 in our DFT code, of those that learned potentials proposed after 11,954 trial structures. A plasma leaves a layer that is less ordered, and often thicker. Its lattice is r²SCAN+rVV10's, from our DFT code. Its free atoms were relaxed in r²SCAN in VASP, to a largest force of 0.04 eV/Å.", "threshold_in_r²SCAN": {"eV": 5.41, "between_eV": [5.313, 5.605], "found": "where the spare energy vanishes, by interpolation", "the_S_leaves_just_above_it_as": "S", "ratio_to_the_frozen_removal_energy": 1.04}, "the_kicked_atoms": {"about": "In r²SCAN, before the kick. Bonds are judged by distance, up to 1.25 times the covalent radii's sum, but none is counted between a compound's cations, and only one for an H on a non-metal. Bader's charges scatter by about 0.1 e between like atoms.", "kicked_mass_Da": 32.1, "depth_of_the_S_under_the_highest_atom_Å": 0.0, "bonds_to_the_rest_Å": {"S–Mo": [2.38, 2.38, 2.38]}, "Bader_charges_e": {"the_kicked_S": -0.55, "mean_of_the_atoms_that_hold_it": {"Mo": 0.53}}}, "frozen_removal_energy": {"about": "The energy to take the kicked atoms far away with every atom frozen, theirs and the slab's, as single points on the r²SCAN structure. The slab and the free atoms are each neutral, and each the lowest that a few starting spins led to. The other methods start from r²SCAN's electronic states, and only rVV10 has long-range dispersion. Nothing relaxes, so it's more than a desorption energy.", "eV": {"r²SCAN": 5.22, "r²SCAN+rVV10": 5.47, "PBEsol": 5.96, "RPBE": 4.65}, "the_methods": "agree that it costs energy", "spread_eV": 1.31, "spread_%_of_r²SCAN's": 25.1, "moments_in_r²SCAN_μB": {"free S": 2, "the slab that is left": 0.0}}, "trials_in_r²SCAN": [{"kick_eV": 5.313, "outcome": "S comes clear, but would fall back", "after_fs": 125, "steps_calculated": 46, "highest_rise_Å": 2.57, "kinetic_energy_along_the_normal_eV": 0.08, "binding_that_remains_eV": 0.18, "spare_eV": -0.1, "gained_by_changes_of_spin_state_eV": 0.03, "drift_of_the_total_energy_%_of_the_kick": -0.2}, {"kick_eV": 5.605, "outcome": "S leaves", "after_fs": 100, "steps_calculated": 39, "highest_rise_Å": 2.7, "kinetic_energy_along_the_normal_eV": 0.34, "binding_that_remains_eV": 0.18, "spare_eV": 0.19, "gained_by_changes_of_spin_state_eV": 0.04, "drift_of_the_total_energy_%_of_the_kick": -0.4}, {"kick_eV": 7.602, "outcome": "S leaves", "after_fs": 61, "steps_calculated": 32, "highest_rise_Å": 2.85, "kinetic_energy_along_the_normal_eV": 2.36, "binding_that_remains_eV": 0.15, "spare_eV": 2.24, "gained_by_changes_of_spin_state_eV": 0.02, "drift_of_the_total_energy_%_of_the_kick": -0.4}], "the_slowest_flight_that_left": {"about": "In r²SCAN, after the kick of 5.605 eV. The rise, the kinetic energy and the pull are along the normal, for the centre of mass of the kicked atoms with any ligands that hung on them, less any that have broken away. Their moment is that within the PAW spheres, which hold only part of it.", "columns": ["fs", "rise_Å", "kinetic_energy_eV", "the_cell's_potential_energy_eV", "pull_back_eV_per_Å", "moment_μB"], "rows": [[9.38, 0.52, 4.34, 1.26, 3.71, 0.0], [21.23, 1.05, 2.43, 3.08, 3.28, 0.0], [37.96, 1.57, 1.12, 4.31, 1.54, 0.66], [57.39, 2.0, 0.63, 4.81, 0.77, 0.89], [87.11, 2.51, 0.39, 4.96, 0.29, 1.04]], "hardest_pull_eV_per_Å": 3.77, "at_a_rise_of_Å": 0.61, "as_S_comes_clear": {"angle_from_the_normal_deg": 3, "kinetic_energy_of_its_sideways_motion_eV": 0.0, "kinetic_energy_of_the_slab_eV": 0.35, "largest_move_of_an_atom_of_the_slab_Å": 0.15}}, "least_energy_of_a_particle_that_could_give_the_kick": {"about": "By the kinematics of one elastic head-on collision, from the r²SCAN threshold. They hold only for one direct hit from behind the atom, as by an electron that has crossed a thin foil, and aren't thresholds for a plasma's ions.", "an_ion_eV": {"He": 13.7, "Ne": 5.71, "Ar": 5.48, "Kr": 6.76, "Xe": 8.58}, "an_electron_keV": 73.8}, "tests_of_the_method": {"The frozen removal energy in r²SCAN on a shifted 4×4 mesh": {"eV": 5.25, "difference_eV": 0.03, "difference_%": 0.6}}, "structure": {"about": "In Å, with atoms counted from 0.", "cell": [[10.428, 0.0, 0.0], [-3.792, 8.044, 0.0], [0.0, 0.0, 24.7]], "symbols": ["Mo", "Mo", "Mo", "Mo", "Mo", "Mo", "Mo", "Mo", "Mo", "Mo", "Mo", "Mo", "Mo", "Mo", "Mo", "Mo", "Mo", "Mo", "Mo", "Mo", "Mo", "Mo", "Mo", "Mo", "Mo", "Mo", "Mo", "Mo", "Mo", "Mo", "Mo", "Mo", "Mo", "Mo", "Mo", "Mo", "Mo", "Mo", "Mo", "Mo", "Mo", "Mo", "Mo", "Mo", "Mo", "Mo", "Mo", "Mo", "Mo", "Mo", "Mo", "Mo", "Mo", "Mo", "Mo", "Mo", "Mo", "Mo", "Mo", "Mo", "S", "S", "S", "S", "S", "S", "S", "S", "S"], "positions": [[-0.474, 4.692, 2.0], [0.0, 7.373, 2.0], [1.422, 0.67, 2.0], [1.896, 3.352, 2.0], [2.37, 6.033, 2.0], [4.266, 2.011, 2.0], [4.74, 4.692, 2.0], [5.214, 7.373, 2.0], [6.636, 0.67, 2.0], [7.11, 3.352, 2.0], [-2.844, 6.033, 2.0], [-0.948, 2.011, 2.0], [0.948, 5.362, 4.223], [5.214, 0.0, 4.223], [2.844, 1.341, 4.223], [3.318, 4.022, 4.223], [3.792, 6.703, 4.223], [5.688, 2.681, 4.223], [6.162, 5.362, 4.223], [0.0, 0.0, 4.223], [8.058, 1.341, 4.223], [-1.896, 4.022, 4.223], [-1.422, 6.703, 4.223], [0.474, 2.681, 4.223], [2.377, 6.032, 6.429], [6.646, 0.669, 6.468], [4.258, 2.009, 6.437], [4.736, 4.694, 6.454], [5.211, 7.389, 6.433], [7.116, 3.335, 6.447], [-2.842, 6.03, 6.45], [1.403, 0.676, 6.432], [-0.947, 2.015, 6.473], [-0.455, 4.678, 6.443], [0.002, 7.379, 6.455], [1.894, 3.344, 6.472], [3.791, 6.698, 8.705], [8.087, 1.3, 8.729], [5.719, 2.662, 8.67], [6.129, 5.364, 8.569], [-0.002, 0.014, 8.699], [-1.871, 3.978, 8.685], [-1.41, 6.726, 8.566], [2.858, 1.341, 8.71], [0.48, 2.625, 8.727], [0.949, 5.331, 8.678], [5.247, -0.003, 8.643], [3.287, 3.993, 8.645], [5.361, 7.219, 11.041], [-0.961, 2.046, 11.127], [7.027, 3.439, 10.811], [-2.797, 5.943, 10.724], [1.446, 0.464, 11.039], [-0.497, 4.809, 10.809], [0.193, 7.349, 10.839], [4.16, 1.95, 10.909], [1.771, 3.356, 11.043], [2.486, 6.072, 10.906], [6.71, 0.774, 11.048], [4.645, 4.53, 10.83], [-1.345, 6.574, 12.511], [2.514, 1.811, 12.664], [3.636, 7.256, 12.658], [3.073, 4.562, 12.636], [0.053, 3.548, 12.71], [1.161, 8.581, 12.64], [-0.221, 0.465, 12.74], [7.662, 2.22, 12.712], [-4.216, 5.221, 12.508]], "held_atoms": [0, 1, 2, 3, 4, 5, 6, 7, 8, 9, 10, 11, 12, 13, 14, 15, 16, 17, 18, 19, 20, 21, 22, 23], "kicked_atoms": [66], "direction_of_the_kick": [0, 0, 1], "moves_of_over_0.2_Å_by_the_end_of_the_trial_at_5.605_eV": {"S 66": [-0.01, -0.03, 2.7]}}, "run_times": ["r²SCAN relaxation in VASP (69 atoms): 1,122 s on 32 vCPUs (AMD EPYC).", "single point in VASP (r²SCAN), 7 runs (68 to 69 atoms): 263 to 1,404 s each on 32 vCPUs (AMD EPYC, Intel Xeon).", "single points of a free atom or molecule in VASP, in several spin states (r²SCAN) (1 atoms): 117 s on 16 vCPUs (AMD EPYC).", "a leg of a r²SCAN trajectory in VASP, 6 runs (69 atoms): 828 to 5,444 s each on 32 vCPUs (AMD EPYC).", "single points in VASP (r²SCAN, r²SCAN+rVV10, PBEsol, RPBE), 2 runs (68 to 69 atoms): 259 to 392 s each on 32 vCPUs (AMD EPYC, Intel Xeon).", "single points of a free atom or molecule in VASP, in several spin states (r²SCAN, r²SCAN+rVV10, PBEsol, RPBE) (1 atoms): 101 s on 16 vCPUs (AMD EPYC).", "r²SCAN single point in VASP, with Bader's charges by critic2 (69 atoms): 375 s on 32 vCPUs (Intel Xeon)."]}